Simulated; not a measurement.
{"title": "SiHCl₃(g) → SiCl₃* + H*, at the two atoms of one dimer (bare Si and bare Ge) on otherwise H-covered Si(001)-2×1", "sort": "dissociative adsorption", "process": "epitaxy on Si from the vapour, or its doping, pretreatment or contamination", "equation": "SiHCl₃(g) → SiCl₃* + H*", "surface": "H-covered Si(001)-2×1: rows of dimers, eight to a cell. Each dangling bond bears H, except at the reacting site. The site is the two atoms of one dimer (Si and Ge), which are bare. What it costs to uncover a site isn't counted. In the equation, * marks a group on the surface.", "molecules": ["trichlorosilane"], "series": [{"series": "dissociative adsorption, as the reaction changes (crystal: Si; face: (001)-2×1; cover of the other sites: H; at the two atoms of one dimer (bare Si and bare Ge))", "what_changes": "the reaction", "here": "SiHCl₃(g) → SiCl₃* + H*"}, {"series": "dissociative adsorption, as the site's atoms change (reaction: SiHCl₃(g) → SiCl₃* + H*; crystal: Si; face: (001)-2×1; cover of the other sites: H; site: the two atoms of one dimer)", "what_changes": "the site's atoms", "here": "at the two atoms of one dimer (bare Si and bare Ge)"}, {"series": "dissociative adsorption, as the cover of the other sites changes (reaction: SiHCl₃(g) → SiCl₃* + H*; crystal: Si; face: (001)-2×1; at the two atoms of one dimer (bare Si and bare Ge))", "what_changes": "the cover of the other sites", "here": "H"}], "method": {"slab": "The slab has 7 atomic layers, and was built at the bulk's r²SCAN+rVV10 lattice constants. Its lowest two layers are held, as is the underside's ending of H. The top's reconstruction and cover were chosen, and weren't tested against others. For this record DFT relaxed all but the 64 held atoms of the slab's 158 (GeSi₁₁₁H₄₆), in a periodic cell of 15.37 by 15.37 Å at 90° (2.36 nm²) that is 27.5 Å high.", "dft": "Plane-wave PAW DFT in our DFT code, with a cutoff of 510 eV (around which the plane waves fade out), the single k-point (0.25, 0.25), Gaussian smearing of 0.02 eV and a dipole correction. Each gas is one molecule in a box, at the same cutoff. Structures were converged on r²SCAN+rVV10's own forces, to 0.03 eV/Å unless a doubt says otherwise, by our optimiser, in which a learned potential only chooses the next point. Each energy is then a single point with a search for lower electronic states, magnetic ones included. The values in HSE06-D3(BJ), rev-vdW-DF2, RPBE and ωB97M-V are such single points on r²SCAN+rVV10's structures, and not those methods' own minima or saddles. RPBE has no dispersion term, so can put a state that dispersion binds, as it does a large adsorbed molecule, far too high.", "search": "Paths were searched with the potential PET-MAD (PET-MAD-S 1.6, learned from r²SCAN without spin), with D3(BJ) added. From 2 choices of reacting atoms it relaxed 96 poses with the bonds half made, tried to climb from 5 of them to saddles, and drove the bonds from 10 other starts, and found 6 paths, repeats included. The choices were of these sorts: SiCl₃ goes to the Si atom and H to the Ge atom; SiCl₃ goes to the Ge atom and H to the Si atom. 2 of the lowest paths were then tried in DFT. The record gives one that runs downhill from the gas if there is one, and otherwise the lowest, preferring those without side reactions. Each saddle has a negative curvature in DFT, and was followed down on both sides. A lower path, or another reaction altogether, may exist. Any barrier between the gas and the path's start wasn't searched for in DFT.", "zero_point_terms": "They are harmonic, from the vibrations of 11 atoms at and around the reacting bonds, with all the others held. Each is for r²SCAN+rVV10's own states, and needn't suit a method whose value is between others.", "warnings": "The optimiser's points go through the program's interface for dynamics, which can warn of a trajectory's energy whenever the search jumps to an unrelated structure. A real change of electronic state at a given structure shows against its single point, and is then listed as a doubt."}, "known_errors": ["This sort of step missed our check against measurements. Against 3 measured activation energies of hydrides' and HCl's sticking on Si(001) and Ge(001), with zero-point terms added and the lowest of our mechanisms for each, r²SCAN+rVV10 was off by 0.33 eV on average (98% of their mean size), and too low in each. On the same structures the error was 0.26 eV (77%) in HSE06-D3(BJ), 0.21 eV (62%) in rev-vdW-DF2, 0.19 eV (57%) in RPBE. An apparent activation energy of sticking is only a rough measure of the saddle's energy from the gas.", "In 94 random steps of this kind, a second search with two to four times the tries found a path more than 0.1 eV lower, or one with no barrier, in 6, where barriers averaged 1.0 eV. Six slower ones hadn't ended, and neither search can find a mechanism that wasn't among its routes.", "On our structures, mostly of non-metals, VASP's single points repeated 133 of r²SCAN+rVV10's barriers to 0.008 eV on average (1% of their mean size), and 159 reaction energies to 0.012 eV (1%). A finer k-mesh moved such values by under 0.01 eV on average (under 1%), and by 0.17 eV at most.", "Energies are electronic ones, extrapolated to no smearing, with no zero-point, thermal or entropy terms and no spin–orbit coupling. They hold for this slab and coverage, and the slab's size wasn't varied for this case."], "reacting_bonds": {"site_and_mechanism": "SiCl₃ goes to the Si atom and H to the Ge atom", "bonds_to_form": ["Si159–Si11", "H163–Ge12"], "bonds_to_break": ["Si159–H163"]}, "outcome": "One saddle was found on the path.", "values": [{"quantity": "barrier", "definition": "The energy of the saddle less that of the adsorbed complex. The path itself starts 0.21 eV above the latter, and no barrier between those two was calculated.", "eV": {"r²SCAN+rVV10": 0.62, "HSE06-D3(BJ)": 0.58, "rev-vdW-DF2": 0.68, "RPBE": 0.81, "ωB97M-V": 0.79}, "agreement": "The slab's 4 methods with dispersion span 0.21 eV, or 34% of r²SCAN+rVV10's value.", "zero_point_term_to_add_eV": {"r²SCAN+rVV10": -0.03}}, {"quantity": "saddle's energy from the gas", "definition": "The energy of the saddle less that of the reactants apart. It's negative where the saddle lies below the gas's level.", "eV": {"r²SCAN+rVV10": 0.23, "HSE06-D3(BJ)": 0.05, "rev-vdW-DF2": 0.29, "RPBE": 0.96, "ωB97M-V": 0.26}, "agreement": "The slab's 4 methods with dispersion agree on the sign, and span 0.24 eV, or 104% of r²SCAN+rVV10's value. RPBE, without dispersion, has the same sign as r²SCAN+rVV10.", "zero_point_term_to_add_eV": {"r²SCAN+rVV10": -0.02}}, {"quantity": "reverse barrier", "definition": "The energy of the saddle less that of the path's end.", "eV": {"r²SCAN+rVV10": 2.42, "HSE06-D3(BJ)": 2.44, "rev-vdW-DF2": 2.23, "RPBE": 2.1, "ωB97M-V": 2.61}, "agreement": "The slab's 4 methods with dispersion span 0.38 eV, or 16% of r²SCAN+rVV10's value.", "zero_point_term_to_add_eV": {"r²SCAN+rVV10": -0.03}}, {"quantity": "largest rise", "definition": "Each method's own largest rise from one state to a later one, between the reactants and the products, among the states that it calculated. In r²SCAN+rVV10 it's from the adsorbed complex to the saddle.", "eV": {"r²SCAN+rVV10": 0.62, "HSE06-D3(BJ)": 0.58, "rev-vdW-DF2": 0.68, "RPBE": 0.96, "ωB97M-V": 0.79}, "agreement": "The slab's 4 methods with dispersion span 0.21 eV, or 34% of r²SCAN+rVV10's value.", "zero_point_term_to_add_eV": {"r²SCAN+rVV10": -0.03}}, {"quantity": "adsorption energy", "definition": "The energy of the adsorbed complex less that of the reactants apart. It's negative where the gas binds, before it reacts. Only places near the reacting sites were searched.", "eV": {"r²SCAN+rVV10": -0.39, "HSE06-D3(BJ)": -0.54, "rev-vdW-DF2": -0.39, "RPBE": 0.15, "ωB97M-V": -0.53}, "agreement": "The slab's 4 methods with dispersion agree on the sign, and span 0.15 eV, or 38% of r²SCAN+rVV10's value. RPBE, without dispersion, has the opposite sign to r²SCAN+rVV10.", "zero_point_term_to_add_eV": {"r²SCAN+rVV10": 0.01}}, {"quantity": "reaction energy", "definition": "The energy of the path's end less that of the reactants apart. It's negative where the step releases energy. The product is the minimum in which this path ends, and may not be the lowest.", "eV": {"r²SCAN+rVV10": -2.19, "HSE06-D3(BJ)": -2.39, "rev-vdW-DF2": -1.94, "RPBE": -1.13, "ωB97M-V": -2.35}, "agreement": "The slab's 4 methods with dispersion agree on the sign, and span 0.45 eV, or 21% of r²SCAN+rVV10's value. RPBE, without dispersion, has the same sign as r²SCAN+rVV10.", "zero_point_term_to_add_eV": {"r²SCAN+rVV10": 0.01}}, {"quantity": "reaction energy to the lowest product found", "definition": "The same equation's energy, to the lowest product of a separate search over sites and conformers, which a learned potential proposed and DFT relaxed. No path to that product was calculated. This case's series take this value. Its route or site, before it relaxed: SiCl₃ goes to the Ge atom and H to the Si atom. In it Si11 is bonded to H163, Si23, Si27 and Ge12; Ge12 is bonded to Si159, Si28, Si24 and Si11; Si159 is bonded to Cl161, Cl160, Cl162 and Ge12; H163 is bonded to Si11.", "eV": {"r²SCAN+rVV10": -2.31, "HSE06-D3(BJ)": -2.5, "rev-vdW-DF2": -2.06, "RPBE": -1.26, "ωB97M-V": -2.49}, "agreement": "The slab's 4 methods with dispersion agree on the sign, and span 0.44 eV, or 19% of r²SCAN+rVV10's value. RPBE, without dispersion, has the same sign as r²SCAN+rVV10."}], "rate_constants": {"about": "log₁₀ of rates in s⁻¹ over one saddle at one site, by harmonic transition-state theory. Each takes its method's energies, and r²SCAN+rVV10's quantum vibrations of the atoms that the zero-point terms cover, with those under 50 cm⁻¹ raised to that. The spread is that of the methods with dispersion. It isn't the whole error, since tunnelling, other paths, anharmonic motion and the other atoms' entropy are left out. None is given where a barrier is too low for the theory, or from a molecule that the method binds by under 3kT. They haven't been checked against measurements, and aren't rates of growth or etching.", "tables": [{"of": "From the gas over the saddle. It's for a free site and an ideal gas at 1 Torr, and holds while adsorbed molecules mostly desorb again. None is given where they would mostly fill the site.", "rates": [{"celsius": 400, "log10_per_second": {"r²SCAN+rVV10": -1.0, "HSE06-D3(BJ)": 0.4, "rev-vdW-DF2": -1.4, "RPBE": -6.5, "ωB97M-V": -1.2}, "spread_in_decades": 1.8}, {"celsius": 600, "log10_per_second": {"r²SCAN+rVV10": -0.4, "HSE06-D3(BJ)": 0.6, "rev-vdW-DF2": -0.8, "RPBE": -4.6, "ωB97M-V": -0.6}, "spread_in_decades": 1.4}, {"celsius": 800, "log10_per_second": {"r²SCAN+rVV10": 0.0, "HSE06-D3(BJ)": 0.8, "rev-vdW-DF2": -0.3, "RPBE": -3.5, "ωB97M-V": -0.2}, "spread_in_decades": 1.1}, {"celsius": 1000, "log10_per_second": {"r²SCAN+rVV10": 0.3, "HSE06-D3(BJ)": 1.0, "rev-vdW-DF2": 0.0, "RPBE": -2.6, "ωB97M-V": 0.2}, "spread_in_decades": 1.0}]}, {"of": "From the adsorbed complex over the saddle. The molecule can desorb instead, so this doesn't rank gases by how readily they react.", "rates": [{"celsius": 400, "log10_per_second": {"r²SCAN+rVV10": 7.4, "HSE06-D3(BJ)": 7.7, "rev-vdW-DF2": 7.0, "RPBE": null, "ωB97M-V": 6.2}, "spread_in_decades": 1.5}, {"celsius": 600, "log10_per_second": {"r²SCAN+rVV10": 8.4, "HSE06-D3(BJ)": 8.7, "rev-vdW-DF2": 8.1, "RPBE": null, "ωB97M-V": 7.5}, "spread_in_decades": 1.2}, {"celsius": 800, "log10_per_second": {"r²SCAN+rVV10": 9.1, "HSE06-D3(BJ)": 9.3, "rev-vdW-DF2": 8.8, "RPBE": null, "ωB97M-V": 8.3}, "spread_in_decades": 1.0}, {"celsius": 1000, "log10_per_second": {"r²SCAN+rVV10": 9.5, "HSE06-D3(BJ)": 9.7, "rev-vdW-DF2": 9.3, "RPBE": null, "ωB97M-V": 8.9}, "spread_in_decades": 0.8}]}, {"of": "Backwards from the path's end over the saddle.", "rates": [{"celsius": 400, "log10_per_second": {"r²SCAN+rVV10": -4.9, "HSE06-D3(BJ)": -5.0, "rev-vdW-DF2": -3.5, "RPBE": -2.4, "ωB97M-V": -6.3}, "spread_in_decades": 2.8}, {"celsius": 600, "log10_per_second": {"r²SCAN+rVV10": -0.7, "HSE06-D3(BJ)": -0.8, "rev-vdW-DF2": 0.3, "RPBE": 1.1, "ωB97M-V": -1.8}, "spread_in_decades": 2.1}, {"celsius": 800, "log10_per_second": {"r²SCAN+rVV10": 1.8, "HSE06-D3(BJ)": 1.8, "rev-vdW-DF2": 2.7, "RPBE": 3.4, "ωB97M-V": 1.0}, "spread_in_decades": 1.7}, {"celsius": 1000, "log10_per_second": {"r²SCAN+rVV10": 3.6, "HSE06-D3(BJ)": 3.6, "rev-vdW-DF2": 4.4, "RPBE": 4.9, "ωB97M-V": 2.9}, "spread_in_decades": 1.5}]}]}, "notes": ["HSE06-D3(BJ)'s values are less sure, since the program warned of the surface before the step and the adsorbed complex (dispersion reference change)."], "states": {"about": "All of these are r²SCAN+rVV10's, unless a key names another method. An atom's number is its place in the cell, and a bonded neighbour is any atom within about 1.3 times the sum of the covalent radii, which at a saddle can be a mere contact. Energies count from the surface before the step, with any arriving gas far away. An imaginary wavenumber is from DFT's curvature along a direction that the optimiser's model gave, so its size is a lower limit. Stiff vibrations are the harmonic ones above 1300 cm⁻¹, of the atoms around the reacting bonds alone. Bader's charges are left out where their basins were doubtful, and on a slab with covalent bonds between like atoms, where their signs can mislead. Löwdin's are on another scale, and are too positive by the electrons that their orbitals miss, as their mean shows. A slab's gap and edges are those of the whole thin slab at its k-points, surface states and underside included, so they aren't the material's own. Those points omit Γ, so they can overstate even the slab's gap, and serve only to compare states. Where a molecule has no bound empty level, its LUMO is a state of its box. The dipole is the whole cell's, and is positive where its positive end is on top.", "in_order": [{"state": "the surface before the step", "is": "a minimum", "bonded_neighbours_Å": {"Si11": "Si23 2.33, Si27 2.33, Ge12 2.40", "Ge12": "Si11 2.40, Si24 2.46, Si28 2.46"}, "loewdin_charges_e": {"Si11": 0.26, "Ge12": -0.19, "mean of all atoms": 0.04}, "gap_eV": {"r²SCAN+rVV10": 1.22, "HSE06-D3(BJ)": 1.63}, "band_edges_from_the_vacuum_eV": {"r²SCAN+rVV10": {"highest_filled": -5.27, "lowest_empty": -4.05}, "HSE06-D3(BJ)": {"highest_filled": -5.46, "lowest_empty": -3.83}}, "dipole_e_Å": 0.15}, {"state": "the arriving gas", "is": "a molecule of SiHCl₃", "lengths_Å": {"Si159–H163": 1.47}, "stiff_vibrations_per_cm": [2303], "bonded_neighbours_Å": {"Si159": "H163 1.47, Cl162 2.03, Cl160 2.03, Cl161 2.03", "H163": "Si159 1.47"}, "loewdin_charges_e": {"Si159": 1.09, "H163": -0.08, "mean of all atoms": 0.07}, "homo_lumo_gap_eV": {"r²SCAN+rVV10": 7.45, "HSE06-D3(BJ)": 8.21}}, {"state": "the adsorbed complex", "is": "a minimum off the path, the lowest that was found with the gas whole, which may lie at another site", "energy_eV": -0.39, "lengths_Å": {"Si159–H163": 1.46, "Cl162–Si11": 2.89, "Si159–Si11": 3.84}, "stiff_vibrations_per_cm": [2308], "bonded_neighbours_Å": {"Si11": "Si27 2.33, Si23 2.33, Ge12 2.43", "Si159": "H163 1.46, Cl160 2.02, Cl161 2.03, Cl162 2.07", "Cl162": "Si159 2.07", "H163": "Si159 1.46"}, "loewdin_charges_e": {"Si11": 0.26, "Si159": 1.07, "Cl162": -0.17, "H163": -0.08, "mean of all atoms": 0.04}, "gap_eV": {"r²SCAN+rVV10": 1.45, "HSE06-D3(BJ)": 1.86}, "dipole_e_Å": 0.3}, {"state": "the path's start", "is": "a minimum", "energy_eV": -0.18, "lengths_Å": {"Si159–Si11": 4.23, "H163–Ge12": 2.35, "Si159–H163": 1.48}}, {"state": "the saddle", "is": "a saddle", "energy_eV": 0.23, "lengths_Å": {"Si159–Si11": 2.97, "H163–Ge12": 1.81, "Si159–H163": 1.57}, "angles_deg": {"H163–Si159–Si11": 78, "Si159–H163–Ge12": 124}, "imaginary_wavenumber_per_cm": 123, "stiff_vibrations_per_cm": [1582], "bonded_neighbours_Å": {"Si11": "Si23 2.38, Si27 2.38, Ge12 2.42", "Ge12": "H163 1.81, Si28 2.38, Si24 2.38, Si11 2.42", "Si159": "H163 1.57, Cl161 2.04, Cl162 2.04, Cl160 2.08", "H163": "Si159 1.57, Ge12 1.81"}, "loewdin_charges_e": {"Si11": -0.16, "Ge12": 0.17, "Si159": 1.03, "H163": -0.08, "mean of all atoms": 0.04}, "gap_eV": {"r²SCAN+rVV10": 1.46, "HSE06-D3(BJ)": 1.89}, "dipole_e_Å": -0.07}, {"state": "the path's end", "is": "a minimum", "energy_eV": -2.19, "lengths_Å": {"Si159–Si11": 2.34, "H163–Ge12": 1.53, "Si159–H163": 4.07}, "stiff_vibrations_per_cm": [2076], "bonded_neighbours_Å": {"Si11": "Si159 2.34, Si27 2.35, Si23 2.36, Ge12 2.45", "Ge12": "H163 1.53, Si24 2.40, Si28 2.40, Si11 2.45", "Si159": "Cl160 2.05, Cl161 2.05, Cl162 2.06, Si11 2.34", "H163": "Ge12 1.53"}, "loewdin_charges_e": {"Si11": -0.01, "Ge12": 0.04, "Si159": 0.92, "H163": -0.01, "mean of all atoms": 0.04}, "gap_eV": {"r²SCAN+rVV10": 1.98, "HSE06-D3(BJ)": 2.43}, "dipole_e_Å": 0.01}]}, "structures": {"about": "Positions in Å of the reacting groups and the atoms that hold them, with the vacuum along +z. The slab is periodic in its plane, so two bonded atoms may be printed a cell apart. The minima and saddles are r²SCAN+rVV10's.", "the path's start": "Si11 8.16 7.69 15.27; Ge12 10.46 7.69 14.62; Si23 7.80 5.83 13.81; Si24 11.43 5.69 13.75; Si27 7.80 9.55 13.81; Si28 11.43 9.68 13.75; Si159 11.32 7.70 18.08; Cl160 13.05 7.71 19.13; Cl161 10.26 6.03 18.49; Cl162 10.24 9.36 18.48; H163 11.67 7.69 16.63", "the saddle": "Si11 8.24 7.69 15.22; Ge12 10.59 7.69 14.65; Si23 7.79 5.81 13.82; Si24 11.44 5.66 13.73; Si27 7.78 9.56 13.82; Si28 11.44 9.71 13.73; Si159 10.02 7.69 17.59; Cl160 11.65 7.70 18.90; Cl161 9.14 5.92 18.08; Cl162 9.13 9.46 18.07; H163 11.06 7.68 16.41", "the path's end": "Si11 8.37 7.69 14.96; Ge12 10.82 7.69 15.03; Si23 7.79 5.75 13.77; Si24 11.42 5.74 13.76; Si27 7.79 9.63 13.76; Si28 11.42 9.63 13.76; Si159 7.33 7.77 17.05; Cl160 8.66 7.98 18.59; Cl161 6.21 6.08 17.41; Cl162 6.01 9.35 17.16; H163 11.35 7.69 16.47"}, "run_times": ["relaxations with the learned potential PET-MAD and D3(BJ) (158 atoms): 25 s on 8 vCPUs (Intel Xeon).", "r²SCAN+rVV10 relaxation in our DFT code, with the learned potential PET-MAD choosing the steps, 9 runs (158 to 163 atoms): 40 to 146 s each on 16 vCPUs (AMD EPYC).", "r²SCAN+rVV10 single point in our DFT code, with a search for lower electronic states, 12 runs (158 to 163 atoms): 86 to 215 s each on 16 vCPUs (AMD EPYC, AMD EPYC 9755).", "search for the step's paths with the learned potential PET-MAD and D3(BJ) (163 atoms): 3,071 s on 16 vCPUs (AMD EPYC).", "r²SCAN+rVV10 relaxation of a molecule in our DFT code, with the learned potential PET-MAD choosing the steps (5 atoms): 15 s on 8 vCPUs (AMD EPYC).", "r²SCAN+rVV10 single point of a molecule in our DFT code, with a search for lower electronic states (5 atoms): 18 s on 8 vCPUs (AMD EPYC).", "r²SCAN+rVV10 search for saddles and their ends in our DFT code, with the learned potential PET-MAD choosing the steps (163 atoms): 993 s on 16 vCPUs (AMD EPYC).", "search for the lowest product with the learned potential PET-MAD and D3(BJ) (163 atoms): 416 s on 16 vCPUs (AMD EPYC).", "rev-vdW-DF2 single point in our DFT code, with a search for lower electronic states, 2 runs (158 to 163 atoms): 63 to 181 s each on 16 vCPUs (AMD EPYC, Intel Xeon).", "RPBE single point in our DFT code, with a search for lower electronic states, 2 runs (158 to 163 atoms): 65 to 135 s each on 16 vCPUs (AMD EPYC, AMD EPYC 9755).", "HSE06-D3(BJ) single point in our DFT code, with a search for lower electronic states (163 atoms): 30 s on one H100.", "ωB97M-V single point in our DFT code, with a search for lower electronic states (163 atoms): 74 s on one H100.", "rev-vdW-DF2 single point of a molecule in our DFT code, with a search for lower electronic states (5 atoms): 12 s on 8 vCPUs (AMD EPYC).", "RPBE single point of a molecule in our DFT code, with a search for lower electronic states (5 atoms): 7 s on 8 vCPUs (AMD EPYC).", "HSE06-D3(BJ) single point of a molecule in our DFT code, with a search for lower electronic states (5 atoms): 16 s on 8 vCPUs (AMD EPYC).", "ωB97M-V single point of a molecule in our DFT code, with a search for lower electronic states (5 atoms): 86 s on 8 vCPUs (AMD EPYC).", "HSE06-D3(BJ) single point in our DFT code, with a search for lower electronic states (158 atoms): 22 s on one H200.", "ωB97M-V single point in our DFT code, with a search for lower electronic states (158 atoms): 79 s on one H200.", "rev-vdW-DF2 single points on 3 structures in our DFT code, with a search for lower electronic states (163 atoms): 259 s on 16 vCPUs (AMD EPYC).", "RPBE single points on 3 structures in our DFT code, with a search for lower electronic states (163 atoms): 238 s on 16 vCPUs (AMD EPYC).", "HSE06-D3(BJ) single points on 3 structures in our DFT code, with a search for lower electronic states (163 atoms): 61 s on one H200.", "ωB97M-V single points on 3 structures in our DFT code, with a search for lower electronic states (163 atoms): 239 s on one H200.", "r²SCAN+rVV10 force constants by finite differences in our DFT code, 4 runs (158 to 163 atoms): 364 to 1,272 s each on 16 vCPUs (AMD EPYC).", "r²SCAN+rVV10 force constants by finite differences in our DFT code (5 atoms): 65 s on 8 vCPUs (AMD EPYC)."]}